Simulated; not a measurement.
{"formula": "Ni3Ga", "space_group": "Pm-3m", "property": "surface energy and work function", "of": {"face": "(1 0 0)", "terminations": ["2 Ni, with NiGa at 1.77 Å beneath it as cut", "NiGa, with 2 Ni at 1.77 Å beneath it as cut"]}, "method": {"name": "r²SCAN on a slab", "program": "dft", "known_error": "In our r²SCAN tests on four faces of Fe and Ni, work functions were 0.25 to 1.0 eV too low, and Fe's mean surface energy matched measurement; other magnets' are untested."}, "notes": ["The slab was started in the crystal's magnetic order, and no other was tried at the face.", "The surface stress is rough: in our test on one face of a metal, it went from 0.8 to 1.9 N/m with the mesh and the thickness.", "The moments are sizes, for each element's outermost atoms, however deep those lie. Each is within a sphere whose radius is about 0.4 of its atom's shortest bond, so a change in that bond at the face changes the value by that alone.", "The cut breaks 31.9 Ni–Ga (2.50 Å) and 31.9 Ni–Ni (2.50 Å) bonds per nm², for the two new faces together.", "The slab's two sides differ, so its energy and stress are their means, and any pair of numbers is in the order of the terminations.", "The slab is bare and stoichiometric. A learned potential (PET-OMat) chose its cut and starting positions, from which r²SCAN relaxed it, with its middle held. A reconstruction may have been missed, and no other thickness was tried.", "The remaining notes are on the crystal's structure and ground state.", "r²SCAN can give a metal moments that are too large, or that the real one lacks, and can choose the wrong order."], "values": {"mean_surface_energy_J_per_m2": 2.21, "work_function_eV": [4.79, 4.59], "mean_tensile_surface_stress_averaged_over_directions_N_per_m": 1.9, "outer_atoms_move_out_from_slab_middle_A": [{"Ni": -0.07}, {"Ni": -0.08, "Ga": -0.04}], "moment_within_spheres_of_topmost_atoms_μB": [{"Ni": 0.61}, {"Ni": 0.03}], "their_moment_within_spheres_in_the_crystal_μB": [{"Ni": 0.38}, {"Ni": 0.38}]}, "structure": {"cell": {"a": 3.539}, "sites": [["Ni", "3c", 0, 0.5, 0.5], ["Ga", "1a", 0, 0, 0]], "relaxed_in": "r²SCAN", "starting_structure": "a calculated one from the Materials Project", "slab": {"atoms": 12, "thickness_A": 10.6, "surface_cell": {"a": 3.54, "b": 3.54, "gamma": 90.0}}}, "ground_state": {"method": "r²SCAN", "program": "dft", "energy_above_hull_meV_per_atom": 0, "magnetic_order": "ferromagnetic"}, "run_times": {"this_property": ["The learned potential PET-OMat, first guess at the structure, which DFT may not use (4 atoms): 10 s on 4 vCPUs (AMD EPYC).", "The learned potential PET-OMat, screening and relaxations of candidate slabs, 3 runs (at most 96 atoms): from 21 s (1 face) to 88 s (8 faces) on 16 vCPUs (AMD EPYC), summing to 2.5 min.", "r²SCAN relaxation in a fixed cell, 3 runs (spin-polarised, cell with vacuum, 4 steps): from 15 s (20 atoms, 64 k-points) to 77 s (40 atoms, 48 k-points) on 16 vCPUs, summing to 1.8 min.", "r²SCAN single point, 5 runs (spin-polarised): from 21 s (4 atoms, 4,864 k-points) to 1.9 min (8 atoms, 2,288 k-points) on 4 vCPUs, summing to 4.8 min.", "r²SCAN single point (40 atoms, 88 k-points, spin-polarised, cell with vacuum): 2.0 min on 16 vCPUs (AMD EPYC).", "r²SCAN relaxation in a fixed cell, 2 runs (spin-polarised, cell with vacuum, 4 steps): 59 s (20 atoms, 88 k-points) and 81 s (40 atoms, 48 k-points) on 16 vCPUs (AMD EPYC).", "r²SCAN single point, 2 runs (spin-polarised, cell with vacuum): 65 s (20 atoms, 176 k-points) and 93 s (40 atoms, 88 k-points) on 16 vCPUs (AMD EPYC).", "r²SCAN single point (4 atoms, 4,576 k-points, spin-polarised): 75 s on 4 vCPUs (AMD EPYC).", "Together these used 3.4 vCPU-hours.", "These runs were for 5 cuts of its faces together."]}}